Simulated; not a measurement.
{"fragment": "F", "formula": "F", "covered_by": "I*, 4 in the cell, or 4.0 a nm²", "face": "Rh(111)", "about": "Part of a network of reactions for the thermal atomic layer deposition of Rh on itself. The slab was cut from the crystal at rev-vdW-DF2's lattice (a = 3.811 Å), and is 6.6 Å thick, with its lowest 50% of atoms held. In rev-vdW-DF2's tests of this slab with Cl, CO and an adatom, a finer k-mesh than the energies' moved an energy of adsorption by up to 0.01 eV (0.6%), a wider cell (where the site was the same) by 0.04 eV (2.1%), and more held layers by 0.06 eV (3.0%), where the percentages are of those energies' mean size. The clean slab has no moment in rev-vdW-DF2, but r²SCAN+rVV10 has a magnetic state that is 3 meV an atom lower, which isn't used.", "method": "Plane-wave PAW DFT in our DFT code. rev-vdW-DF2 made the structures and vibrations, from starts that learned potentials proposed, and r²SCAN+rVV10, optB88-vdW and RPBE are single points on those structures. optB88-vdW is close kin to rev-vdW-DF2, so their agreement shows little. RPBE has no dispersion, so it binds large fragments too weakly, to the slab and to each other. A star marks what is adsorbed. Energies are electronic, with no zero-point energy unless they say so. PET-MAD ran with D3 dispersion. The slab is Rh64, with its lowest 32 atoms held, in a cell of 1.01 nm² by 22.5 Å, with a dipole correction. Its k-mesh is 2×2 shifted for structures and 3×3 shifted for energies, which are extrapolated from a Gaussian smearing of 0.2 eV. Each energy had a search for lower electronic states. rev-vdW-DF2's also tested for a magnet, and the other methods have spin only where it found one. In a bond or a structure the slab's atoms are marked (s) and the layer's (l), and z is from the slab's highest atom under the layer alone. Atoms count as bonded within 1.22 times the sum of their covalent radii plus 0.1 Å, and hollows of different stacking aren't told apart. Wavenumbers are with the slab held still, so by the reduced mass the stretch of a bond to one of its atoms is too low, by up to about half where that atom is much the lighter. The layer is held still too, so the stretch of a heavy atom's bond to one of its light atoms can be several times too low. The layer's copies are spectators, and whatever the equation names is added to them. Every structure has that same count, which stay whole on the slab but are arranged anew, and its energy is taken against the layer alone, as its own search arranged it, which needn't be the lowest way. What is added can squeeze the spectators into the rest of a small cell, which can cost more than on a wide face at this coverage. Only a metal atom that is added, bare or in a complex, may bond to spectators, and not if one of its ligands is their like. Any other bond to one counts as another species, and so as another step. Whether such a layer would form, or last at a process's temperature, isn't tested here.", "the_layer_alone_in_rev-vdW-DF2": {"copies_by_their_bonds": {"I to 3 Rh": 4}}, "known_errors": ["Against 9 binding energies of H, O and small molecules on Ru, Rh and Ir, derived from measurements, the mean absolute error was 0.33 eV (29% of the mean size) in rev-vdW-DF2, 0.49 (43%) in r²SCAN+rVV10, 0.33 (29%) in optB88-vdW and 0.29 (25%) in RPBE. In rev-vdW-DF2, all of them were too strong. RPBE's error is mostly that of NH₃ and two alkanes, which it binds too weakly or not at all. In rev-vdW-DF2, 7 differences between them of over 0.2 eV (0.61 on average) were 25% off, and 100% had the right sign. So rev-vdW-DF2 missed our pass mark (0.2 eV and 25%, with differences under 50% off and 85% right in sign). Trends between faces are barely tested. No measured case had a halogen, a precursor or a large ligand, or was on Mo or a compound.", "That check is of clean faces. Among spectators only two values were checked, water's binding among O on Ru and CO's barrier to burning among O on Rh (with 0.44 of a layer, against the measured 0.5), and the mean absolute error was 0.18 eV (20% of the mean size) in rev-vdW-DF2, 0.33 (37%) in r²SCAN+rVV10, 0.18 (21%) in optB88-vdW and 0.27 (30%) in RPBE. These are too few for a pass.", "A lower arrangement may exist. A fragment that is no step's reactant has seldom had such a start.", "Of 161 random states and tops on covered faces, a search twice as long from another seed found one lower by over 0.1 eV for 29 (18%), by 1.12 eV at most, and only a higher one for 25. It found one for 1 of the 2 that had none.", "In 14 random cases with no spin in the narrower cells, VASP's r²SCAN+rVV10 gave the saddles' heights over their two ends within 0.008 eV of this program's on average (1.0% of their mean size), and 0.04 eV at worst."], "search": "The learned potential PET-MAD relaxed 56 starts, and then 32 changes to the lowest. Another learned potential relaxed the lowest again. DFT relaxed 5 of the proposed structures.", "reaction": "F(g) → F*", "its_energy_eV": {"covered": {"rev-vdW-DF2": -3.81, "r²SCAN+rVV10": -3.68, "optB88-vdW": -3.79, "RPBE": -3.23, "range": "0.58 eV, 16% of their mean size (0.13 eV without RPBE)", "signs": "agree"}, "clean": {"rev-vdW-DF2": -3.77, "r²SCAN+rVV10": -3.75, "optB88-vdW": -3.74, "RPBE": -3.23}}, "rise_from_the_clean_face_eV": {"rev-vdW-DF2": -0.04, "r²SCAN+rVV10": 0.07, "optB88-vdW": -0.05, "RPBE": 0.0, "range": "0.12 eV, of values near zero (0.12 eV without RPBE)", "signs": "differ"}, "in_rev-vdW-DF2": {"bonded": "F to 1 Rh", "bonded_on_the_clean_face": "F to 3 Rh", "bonds_to_the_slab_Å": {"F1–Rh(s)": [1.98]}, "bader_charge_e": -0.64, "work_function_eV": {"the_layer_alone": 4.45, "with_it": 4.67}, "wavenumbers_cm-1": "111 133 418", "to_the_nearest_spectators_Å": ["F1–I(l) 3.22", "F1–I(l) 3.23", "F1–I(l) 4.00"], "structure_Å": "F1 0.00 0.00 2.02; Rh(s) 0.13 -0.07 0.04; I(l) 0.12 -3.22 2.13; I(l) 2.85 1.51 2.13; I(l) -1.22 3.81 2.15"}, "run_times": ["a search for a fragment's layers with the learned potential PET-MAD (74 atoms): 710 s on 16 vCPUs (AMD EPYC).", "anneals by molecular dynamics, and relaxations with a learned potential, and not DFT (68 atoms): 116 s on one shared H100.", "relaxations with a learned potential, and not DFT, 2 runs (68 to 69 atoms): 1 s each on one shared H100.", "rev-vdW-DF2 relaxation of a slab in our DFT code, 9 runs (68 to 69 atoms): 39 to 150 s each on 16 vCPUs (AMD EPYC, Intel Xeon).", "rev-vdW-DF2 single point on a slab in our DFT code, with a search for lower electronic states, 3 runs (68 to 69 atoms): 21 to 488 s each on 16 vCPUs (AMD EPYC, Intel Xeon).", "a search for a fragment's poses with the learned potential PET-MAD (65 atoms): 36 s on 16 vCPUs (AMD EPYC).", "a search for a fragment's poses among spectators with the learned potential PET-MAD (69 atoms): 86 s on 16 vCPUs (Intel Xeon).", "r²SCAN+rVV10 single point on a slab in our DFT code, with a search for lower electronic states, 2 runs (68 to 69 atoms): 128 to 215 s each on 16 vCPUs (AMD EPYC, Intel Xeon).", "optB88-vdW single point on a slab in our DFT code, with a search for lower electronic states, 2 runs (68 to 69 atoms): 70 to 96 s each on 16 vCPUs (AMD EPYC, Intel Xeon).", "RPBE single point on a slab in our DFT code, with a search for lower electronic states, 2 runs (68 to 69 atoms): 33 to 55 s each on 16 vCPUs (AMD EPYC, Intel Xeon).", "rev-vdW-DF2 force constants of an adsorbate by finite differences in our DFT code (69 atoms): 282 s on 16 vCPUs (Intel Xeon)."]}